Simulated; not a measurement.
{"formula": "AgMn(IO3)3", "space_group": "P-1", "property": "effective masses", "method": {"name": "r²SCAN+rVV10 without spin–orbit coupling or phonons, as the bare bands' conductivity masses, averaged over each edge's carriers at 300 K", "program": "The DFT code and BoltzTraP2 26.3.1", "known_error": "We have no test on magnets or on bands as narrow as its holes', whose masses depend strongly on the functional, and whose real carriers often hop as small polarons."}, "notes": ["The layers lie in the ac plane.", "A carrier's mass is the harmonic mean over directions.", "The distance to the next band is the least at one k-point, among the states within 0.1 eV of the edge.", "Spin–orbit coupling on its heavy atoms can change the masses markedly.", "The moments are held in their order, which a real crystal may have lost at 300 K. Another order, even of nearly the same energy, can halve or double a heavy mass.", "Values are capped at 50 mₑ. A heavier mass is only rough, and the interpolation's noise can make it far too light.", "Coordinates of k are in the reciprocal axes of the conventional cell.", "The remaining notes are on the crystal's structure and ground state.", "Without a U, the gap in r²SCAN+rVV10 of a compound with moments on an open d shell can be several times too narrow.", "r²SCAN+rVV10 can choose the wrong magnetic order, or give one to a crystal that really has none."], "caution": "Some of these results are doubtful; see the notes after them.", "values": {"electron_mass_mₑ": 2.1, "electron_masses_by_direction_mₑ": {"at 22° from a": 0.89, "along [1−11]": 3.5, "at 11° from [011]": 28}, "electron_mass_within_layers_mₑ": 1.6, "electron_density_of_states_mass_mₑ": 3.4, "effective_density_of_conduction_states_at_300_K_per_cm3": 1.6e+20, "conduction_bottom_at": "zone-boundary point k = (0, 0, 0.5)", "distance_to_the_next_conduction_band_of_its_spin_eV": 0.02, "hole_mass_mₑ": 31, "hole_masses_by_direction_mₑ": {"at 3° from c": 14, "at 7° from the normal to the ac plane": "over 50", "at 6° from a": "over 50"}, "hole_mass_within_layers_mₑ": 25, "hole_density_of_states_mass_mₑ": 13, "effective_density_of_valence_states_at_300_K_per_cm3": 1.2e+21, "valence_top_at": "zone-boundary point k = (0.5, 0.5, 0)", "distance_to_the_next_valence_band_of_its_spin_eV": 0.0}, "structure": {"cell": {"a": 7.904, "b": 10.073, "c": 10.985, "alpha": 78.52, "beta": 89.87, "gamma": 76.96}, "sites": [["Ag", "2i", 0.1194, 0.1004, 0.3394], ["Ag", "2i", 0.3579, 0.9049, 0.1583], ["Mn", "2i", 0.11, 0.1174, 0.8175], ["Mn", "2i", 0.3888, 0.8834, 0.6822], ["I", "2i", 0.0131, 0.4969, 0.7706], ["I", "2i", 0.1646, 0.7478, 0.939], ["I", "2i", 0.2012, 0.7473, 0.4357], ["I", "2i", 0.295, 0.251, 0.5404], ["I", "2i", 0.3432, 0.2483, 0.0438], ["I", "2i", 0.4926, 0.497, 0.2697], ["O", "2i", 0.0421, 0.2579, 0.137], ["O", "2i", 0.0573, 0.3341, 0.7134], ["O", "2i", 0.0835, 0.2612, 0.4646], ["O", "2i", 0.09, 0.8477, 0.0572], ["O", "2i", 0.0903, 0.8908, 0.3094], ["O", "2i", 0.138, 0.5422, 0.1111], ["O", "2i", 0.1945, 0.899, 0.8215], ["O", "2i", 0.2151, 0.4618, 0.863], ["O", "2i", 0.2156, 0.8595, 0.5441], ["O", "2i", 0.2848, 0.1329, 0.9519], ["O", "2i", 0.2975, 0.102, 0.6701], ["O", "2i", 0.3092, 0.4635, 0.3625], ["O", "2i", 0.334, 0.544, 0.6122], ["O", "2i", 0.4105, 0.147, 0.4368], ["O", "2i", 0.4137, 0.739, 0.3622], ["O", "2i", 0.4195, 0.1089, 0.1813], ["O", "2i", 0.4554, 0.6659, 0.787], ["O", "2i", 0.4513, 0.7444, 0.034]], "relaxed_in": "r²SCAN+rVV10", "starting_structure": "a measured one from the Crystallography Open Database"}, "ground_state": {"method": "r²SCAN+rVV10", "program": "dft", "energy_above_hull_meV_per_atom": 58, "magnetic_order": "antiferromagnetic"}, "notes_on_the_results": {"notes": ["Holes, whose edge lies at the zone-boundary point k = (0.5, 0.5, 0): 14.3 mₑ at 3° from c, 60 at 7° from the normal to the ac plane and 95 at 6° from a, with a harmonic mean of 30.8. Within the layers the mass runs from 14.3 mₑ along c to 94 along a, with a harmonic mean of 24.8, or 22.2 with the heavier counted as 50. Their density-of-states mass, with all bands and valleys, is 13.1 mₑ. At the edge's own wavevector, the next band of its spin lies 0.02 eV lower. Among the states within 0.1 eV of the edge, that vertical distance falls to zero.", "HSE06 puts the conduction bottom at zone-boundary point k = (0, 0.5, 0), so the electrons' masses may differ from these.", "The gap of these bands, 2.02 eV, is well under HSE06's, 3.38, so their edges may be other states than the real ones, or have other shapes."]}, "run_times": {"this_property": ["r²SCAN+rVV10 single point with band energies, 9 runs (56 atoms, 60 k-points, spin-polarised): from 6.5 min (bands at 31 k-points) to 14 min (bands at 160 k-points) on 16 vCPUs (Intel Xeon), summing to 93 min.", "BoltzTraP2, band interpolation and Boltzmann transport (56 atoms, 22 bands, 506 irreducible k-points): 5 s on 4 vCPUs (Intel Xeon).", "Together these used 25 vCPU-hours."]}}